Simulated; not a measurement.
{"formula": "LuMnO3", "space_group": "P6_3cm", "property": "relaxed structure and ground state", "method": {"name": "LAK", "program": "VASP 6.6.1", "in_general": "The crystal is relaxed with density functional theory in VASP, a plane-wave PAW code, using LAK, a meta-GGA functional, with spin. DFT starts from a learned potential's guess (PET-MAD or PET-OMat) where that lies near the starting structure, and from the starting structure too where the guess goes far. A few collinear magnetic orders are tried wherever a moment survives, and the relaxation keeps the starting symmetry unless such an order lowers it. All this is at 0 K, for perfectly ordered crystals, without zero-point energy, spin–orbit coupling, a Hubbard U or long-range dispersion forces. VASP gives the energies, forces and stresses, and our own optimiser moves the atoms and the cell, with the stress corrected for the finite cutoff."}, "structure": {"cell": {"a": 6.091, "c": 11.49}, "sites": [["Lu", "2a", 0, 0, 0], ["Lu", "4b", "1/3", "2/3", 0.0448], ["Mn", "6c", 0.3337, 0, 0.2756], ["O", "2a", 0, 0, 0.301], ["O", "4b", "1/3", "2/3", 0.254], ["O", "6c", 0.3049, 0, 0.1115], ["O", "6c", 0.3615, 0, 0.4393]], "relaxed_in": "LAK", "starting_structure": "a measured one from the Crystallography Open Database", "before_relaxation": {"space_group": "P6_3cm", "cell": {"a": 6.038, "c": 11.361}, "sites": [["Lu", "2a", 0, 0, 0], ["Lu", "4b", "1/3", "2/3", 0.0436], ["Mn", "6c", 0.3355, 0, 0.2747], ["O", "2a", 0, 0, 0.3024], ["O", "4b", "1/3", "2/3", 0.2549], ["O", "6c", 0.307, 0, 0.1097], ["O", "6c", 0.3614, 0, 0.4377]]}}, "values": {"volume_Å3_per_atom": 12.31, "density_g_per_cm3": 7.5, "formation_energy_eV_per_atom": -3.053, "band_gap_eV": 1.2, "least_direct_gap_eV": 1.2, "magnetic_order": "antiferromagnetic", "net_spin_moment_μB_per_formula_unit": 0.0, "largest_atomic_spin_moment_μB": 3.25}, "measured": ["Measured at 293 K: a = 6.038 Å and c = 11.361 Å (Acta Crystallographica E, 2001; COD 2200582). The relaxed volume is 2.9% larger. In the measured cell, the relaxed fractional coordinates put every atom within 0.03 Å of its measured place."], "notes_on_the_results": {"notes": ["Relaxed LuMnO₃: space group P6_3cm, 30 atoms in the primitive cell, 12.31 Å³ per atom, 7.50 g/cm³", "Neighbours: Lu1 and Lu2 have 7 O at 2.26 to 2.40 Å. Mn has 5 O (2 at 1.89, 2 at 2.04 and 1 at 2.05 Å) [MnO₅ trigonal bipyramid]. O1 and O2 have 3 Mn at 2.04 to 2.05 Å and 1 Lu at 2.29 to 2.40 Å. O3 and O4 have 1 Mn at 1.89 Å and 3 Lu at 2.26 to 2.31 Å. The shortest Lu–Mn distance is 3.28 Å, Mn–Mn 3.51 Å and Lu–Lu 3.52 Å.", "Formation energy: −3.053 eV per atom, from hcp Lu (space group P6_3/mmc, ferromagnetic in LAK, unlike the real metal), antiferromagnetic δ-Mn (space group Im-3m, not its usual form) and O₂ molecules.", "Magnetism: antiferromagnetic, with no net moment. Spins are opposed in 2/3 of the Mn–Mn pairs at 3.52 Å. The moments within atomic spheres, whose radii are about 0.4 of each atom's shortest bond and so grow with it, are Mn ±3.25 and ±3.19 μB.", "This is the lowest state found from 11 collinear starts. On the structure relaxed from parallel spins, rougher runs with fewer k-points give the states these energies in meV per Mn, by the share of Mn–Mn pairs that are opposed: 2/3 at 3.53 Å, 4/9 at 6.08 Å and none at 6.11 Å, −41; this order (2/3 at 3.53 Å, 5/9 at 6.08 Å and none at 6.11 Å), −40; 2/3 at 3.53 Å, 1/3 at 6.08 Å and 2/3 at 6.11 Å, −39; 4/9 at 3.53 Å, 7/9 at 6.08 Å and 2/3 at 6.11 Å, −24; parallel, 0. With each relaxed and with the full k-points, this state lies 41 meV per Mn below parallel spins. The order that is lowest in the list ends 1.4 meV per Mn above this one. The list leaves out further states, from −20 up. In the list, the state at 0 is a metal.", "Band gap (LAK): 1.20 eV, direct, at Γ."]}, "run_times": {"this_calculation": ["VASP, LAK single point (30 atoms, 18 k-points, spin-polarised, light settings): 24 min on 4 vCPUs (AMD EPYC).", "VASP, LAK single point, 18 runs (spin-polarised): from 11 min (30 atoms, 75 k-points, light settings) to 2.0 h (60 atoms, 50 k-points, light settings) on 16 vCPUs, summing to 13 h.", "VASP, LAK single point, 3 runs (spin-polarised): from 38 min (30 atoms, 108 k-points) to 5.1 h (60 atoms, 54 k-points) on 32 vCPUs (AMD EPYC), summing to 7.7 h.", "The learned potential PET-OMat, finite-difference Hessian to precondition DFT's relaxation, 5 runs: from 12 s (30 atoms) to 16 s (60 atoms) on 4 vCPUs (AMD EPYC), summing to 70 s.", "VASP, LAK relaxation (30 atoms, 75 k-points, spin-polarised, 8 steps): 84 min on 16 vCPUs (Intel Xeon).", "VASP, LAK relaxation (30 atoms, 18 k-points, spin-polarised, 12 steps): 2.4 h on 32 vCPUs (AMD EPYC).", "VASP, LAK relaxation, unfinished (30 atoms, 18 k-points, spin-polarised): 6.0 h on 16 vCPUs (AMD EPYC).", "VASP, LAK relaxation, unfinished, 2 runs (60 atoms, spin-polarised): 10 h (12 k-points) and 10 h (16 k-points) on 32 vCPUs (AMD EPYC).", "VASP, LAK single point with band energies (30 atoms, 108 k-points, bands at 118 k-points, spin-polarised): 82 min on 32 vCPUs (Intel Xeon).", "Together these used 1341 vCPU-hours."]}}